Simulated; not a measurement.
{"formula": "PdAg2Au3", "space_group": "Fddd", "property": "relaxed structure and formation energy", "method": {"name": "r²SCAN", "program": "dft", "known_error": "On alloys and other crystals with few anions or none in our tests, it missed measured formation enthalpies by 0.05 eV per atom and volumes by 1.5% on average. Its competing phases and elements may have used any of our builds. Put on one zero, their energies agreed within 0.13 meV per atom in nine of ten, but about one magnetic run in fifty ended in another state."}, "notes": ["A learned potential took the relaxation's first steps, and DFT finished it. No distortion of lower symmetry was looked for, except any that an order of spins or orbitals brings, so the crystal may be unstable against one.", "The values with spin–orbit coupling rest on a further run, with no atom moved. All the others leave it out.", "The hull is built from a list of measured and predicted phases of these elements, in the same method. Most of those were relaxed by a learned potential and then loosely by DFT, which in a few left the potential's cell as it was.", "In our tests the cohesive energies of 22 transition metals missed by 0.4 eV per atom on average, and a compound carries its elements' errors in proportion.", "The states at the Fermi level are averaged over about 0.1 eV.", "A label such as Au1 counts that element's sites, in the structure's order.", "The crystal's relaxation began in space group C2/c with 12 atoms in the primitive cell, and ended within 0.03 Å of the higher symmetry of space group Fddd.", "The formation energy is relative to fcc Pd (ferromagnetic in r²SCAN, unlike the real metal; the moments lower that metal by about 10 meV per Pd atom), fcc Ag and fcc Au."], "caution": "Some of these results are doubtful; see the notes after them.", "values": {"formation_energy_eV_per_atom": -0.093, "energy_above_hull_meV_per_atom": 15, "cohesive_energy_eV_per_atom": 3.44, "band_gap_eV": 0.0, "states_at_fermi_level_per_eV_per_atom": 0.26, "unenhanced_sommerfeld_coefficient_mJ_per_K2_per_mol_of_atoms": 0.61, "density_g_per_cm3": 14.91, "volume_Å3_per_atom": 16.95, "magnetic_order": "none", "formation_energy_with_spin_orbit_eV_per_atom": -0.094, "band_gap_with_spin_orbit_eV": 0.0, "states_at_fermi_level_with_spin_orbit_per_eV_per_atom": 0.27, "dimensions_of_bonding": 3, "is_polar": false, "nearest_neighbours_Å": {"Ag–Au": 2.87, "Au–Au": 2.88, "Pd–Au": 2.88}, "neighbours": {"Pd": "6 Au at 2.88 Å and 6 Ag at 2.88 Å [cuboctahedron]", "Ag": "7 Au (1 at 2.87, 4 at 2.88 and 2 at 2.89 Å), 3 Pd at 2.88 Å and 2 Ag at 2.89 Å [cuboctahedron]", "Au1": "6 Au (4 at 2.88 and 2 at 2.89 Å), 2 Pd at 2.88 Å and 4 Ag at 2.88 Å [cuboctahedron]", "Au2": "5 Ag (1 at 2.87, 2 at 2.88 and 2 at 2.89 Å), 2 Pd at 2.88 Å and 5 Au (2 at 2.88 and 3 at 2.89 Å) [cuboctahedron]"}, "lowest_mixture_of_other_formulas": [{"formula": "PdAgAu2", "space_group": "P4/mmm", "share_of_atoms": 0.667, "formation_energy_eV_per_atom": -0.122, "structure_is_from": "Alexandria"}, {"formula": "AgAu", "space_group": "P4/mmm", "share_of_atoms": 0.333, "formation_energy_eV_per_atom": -0.079, "structure_is_by_analogy": true}], "energy_above_that_mixture_meV_per_atom": 15}, "structure": {"origin_choice": 2, "cell": {"a": 5.764, "b": 8.17, "c": 17.276}, "sites": [["Pd", "8a", 0.125, 0.125, 0.125], ["Ag", "16g", 0.125, 0.125, 0.2919], ["Au", "8b", 0.125, 0.125, 0.625], ["Au", "16g", 0.125, 0.125, 0.4577]], "relaxed_in": "r²SCAN", "before_relaxation": {"source": "a calculated one from the Alexandria database", "space_group": "C2/c", "cell": {"a": 5.758, "b": 8.354, "c": 9.115, "beta": 106.71}, "sites": [["Pd", "4e", 0, 0.1252, 0.25], ["Ag", "8f", 0.1667, 0.1252, 0.5838], ["Au", "4e", 0, 0.6247, 0.25], ["Au", "8f", 0.1676, 0.3751, 0.0845]]}}, "notes_on_the_results": {"notes": ["Another structure of this formula, one from Alexandria in space group P2_1/m, lies 12 meV per atom below the crystal. That structure has a formation energy of −0.105 eV per atom and 16.9 Å³ per atom, and is listed with 12 atoms in its primitive cell. On its own mesh of k-points, that structure's gap is zero in r²SCAN.", "No lower state came from starting with parallel or opposed spins."]}, "run_times": {"relaxation_and_ground_state": ["The learned potential PET-MAD, first guess at the structure, which DFT may not use (12 atoms): 14 s on 4 vCPUs (AMD EPYC).", "r²SCAN single point, 3 runs (12 atoms): from 34 s (180 k-points, light settings) to 44 s (45 k-points, spin-polarised) on 4 vCPUs (Intel Xeon), summing to 2.0 min.", "r²SCAN single point, 8 runs (spin-polarised, light settings): from 12 s (12 atoms, 144 k-points) to 62 s (24 atoms, 90 k-points) on 16 vCPUs, summing to 4.2 min.", "r²SCAN relaxation, 2 runs (12 atoms): 28 s (180 k-points, 8 steps) and 48 s (432 k-points, 5 steps) on 16 vCPUs (Intel Xeon).", "r²SCAN single point with band energies (12 atoms, 252 k-points, bands at 320 k-points): 30 s on 16 vCPUs (Intel Xeon).", "r²SCAN single point with density of states (12 atoms, 96 k-points, 768-point k-mesh for the density of states): 34 s on 16 vCPUs (Intel Xeon).", "r²SCAN+SOC single point with density of states (12 atoms, 96 k-points, 768-point k-mesh for the density of states): 1.7 min on 16 vCPUs (Intel Xeon).", "Together these used 2.3 vCPU-hours."]}}